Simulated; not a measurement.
{"formula": "Y6RuPd5", "space_group": "Cmmm", "property": "Bader charges", "method": {"name": "r²SCAN, with Bader's analysis of the density", "program": "our DFT code", "known_error": "In our tests on over 100 crystals, our DFT code's and VASP's mean charges of an element differed by 0.01 e in the median, and by about 0.3 e at most, in perchlorates, where our DFT code's match a calculation with all the electrons."}, "notes": ["A Bader charge is not an oxidation state: in a salt it's usually smaller, and in an alloy it also counts how the atoms share the space.", "Our own script averages the atoms' charges, and gives any maximum of the density on a bond between two like atoms of a non-metal or metalloid to those atoms.", "Electrons between the atoms, as in an electride, count as an atom's unless the density has a maximum there."], "structure": {"cell": {"a": 4.933, "b": 14.767, "c": 6.943}, "sites": [["Y", "4k", 0, 0, 0.2444], ["Y", "8n", 0, 0.3362, 0.2469], ["Ru", "2b", 0.5, 0, 0], ["Pd", "2c", 0.5, 0, 0.5], ["Pd", "4i", 0, 0.1665, 0], ["Pd", "4j", 0, 0.1681, 0.5]], "relaxed_in": "r²SCAN", "starting_structure": "a calculated one from the Alexandria database"}, "values": {"mean_charges_e": {"Y": 1.62, "Ru": -1.86, "Pd": -1.58}, "mean_basin_volumes_Å3": {"Y": 15.3, "Ru": 27.8, "Pd": 26.6}}, "ground_state": {"method": "r²SCAN", "program": "our DFT code", "energy_above_hull_meV_per_atom": 32, "magnetic_order": "none"}, "run_times": {"this_property": ["Our DFT code, r²SCAN single point with Bader charges (12 atoms, 360 k-points): 14 s on 16 vCPUs (AMD EPYC)."]}}